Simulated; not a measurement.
{"formula": "Tl2SrTa2O7", "space_group": "C2/m", "property": "effective masses", "method": {"name": "r²SCAN+rVV10 without spin–orbit coupling or phonons, as the bare bands' conductivity masses, averaged over each edge's carriers at 300 K", "program": "The DFT code and BoltzTraP2 26.3.1", "known_error": "In our tests against HSE06 with spin–orbit coupling, r²SCAN's mean masses were 8% off for the electrons of 12 semiconductors and 13% off for the holes of nine, which were mostly too light."}, "notes": ["A carrier's mass is the harmonic mean over directions.", "The distance to the next band is the least at one k-point, among the states within 0.1 eV of the edge.", "Spin–orbit coupling on its heavy atoms can change the masses markedly.", "Values are capped at 50 mₑ. A heavier mass is only rough, and the interpolation's noise can make it far too light.", "Coordinates of k are in the reciprocal axes of the conventional cell.", "The remaining notes are on the crystal's structure and ground state.", "The gap in r²SCAN+rVV10 is typically 20 to 30% too narrow, by our tests."], "caution": "The crystal's structure or ground state is in some doubt; see the notes after the results.", "values": {"electron_mass_mₑ": 0.48, "electron_masses_by_direction_mₑ": {"along a": 0.32, "along b": 0.32, "normal to the ab plane": "over 50"}, "electron_density_of_states_mass_mₑ": 1.1, "effective_density_of_conduction_states_at_300_K_per_cm3": 3e+19, "conduction_bottom_at": "Γ", "distance_to_the_next_conduction_band_eV": 0.11, "hole_mass_mₑ": 1.3, "hole_masses_by_direction_mₑ": {"at 2° from the normal to the bc plane": 0.97, "along b": 1.1, "at 2° from c": 2.1}, "hole_density_of_states_mass_mₑ": 2.2, "effective_density_of_valence_states_at_300_K_per_cm3": 8.1e+19, "valence_top_at": "zone-boundary point k = (0.5, 0.5, −0.5)", "distance_to_the_next_valence_band_eV": 0.14}, "structure": {"cell": {"a": 5.61, "b": 5.592, "c": 11.564, "beta": 100.91}, "sites": [["Tl", "4i", 0.1891, 0, 0.3961], ["Sr", "2a", 0, 0, 0], ["Ta", "4i", 0.4232, 0, 0.8158], ["O", "2b", 0, 0.5, 0], ["O", "4i", 0.3719, 0, 0.6515], ["O", "8j", 0.1858, 0.2509, 0.8339]], "relaxed_in": "r²SCAN+rVV10", "starting_structure": "a calculated one from the Alexandria database"}, "ground_state": {"method": "r²SCAN+rVV10", "program": "dft", "energy_above_hull_meV_per_atom": 0, "magnetic_order": "none"}, "notes_on_the_results": {"notes": ["Electrons, whose edge lies at Γ: 0.32 mₑ along a, 0.32 along b and over 100000 normal to the ab plane, with a harmonic mean of 0.48. Their density-of-states mass, with all bands and valleys, is 1.13 mₑ. At the edge's own wavevector, the next band lies 0.12 eV higher. Among the states within 0.1 eV of the edge, that vertical distance falls to about 0.11 eV.", "The remaining notes are on the crystal's structure and ground state.", "The crystal's strongest bonds, judged by their lengths, formed layers before its relaxation, and now form a three-dimensional network."]}, "run_times": {"this_property": ["r²SCAN+rVV10 single point with band energies, 5 runs (12 atoms, 48 k-points): from 6 s (bands at 294 k-points) to 21 s (bands at 320 k-points) on 16 vCPUs, summing to 66 s.", "r²SCAN+rVV10 single point with band energies (12 atoms, 48 k-points, bands at 1 k-point): 6 s on 4 vCPUs (Intel Xeon).", "BoltzTraP2, band interpolation and Boltzmann transport (12 atoms, 4 bands, 601 irreducible k-points): 7 s on 4 vCPUs (Intel Xeon).", "Together these used 18 vCPU-minutes."]}}